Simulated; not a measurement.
{"formula": "TlSbO3", "space_group": "R-3", "property": "electronic permittivity and Born charges", "method": {"name": "HSE06 perturbation theory, with the ions held, on the structure from r²SCAN+rVV10", "program": "dft", "known_error": "In our tests of HSE06 on 19 crystals without moments, the electronic permittivity was typically 2% from the measured one, and at worst 35% too low."}, "notes": ["The indices and the reflectance, at normal incidence, hold well below the gap and above the vibrations, and the polarisability is by Clausius and Mossotti's relation. A single permittivity is a mean over directions, and the single index and the reflectance follow from the mean electronic permittivity. The principal indices are listed lowest first, and the birefringence is their spread.", "Tensors have x along a and y in the plane of a and b, and a Born tensor is that of the atom at its site's listed position, with a row for each direction of the field.", "The structure's stability wasn't tested in HSE06.", "The values leave out spin–orbit coupling.", "The remaining notes are on the crystal's structure and ground state.", "The gap in r²SCAN+rVV10 is typically 20 to 30% too narrow, by our tests."], "values": {"electronic_permittivity": 4.07, "refractive_index": 2.02, "principal_refractive_indices": [1.978, 2.037, 2.037], "birefringence": 0.06, "reflectance_below_the_gap": 0.114, "electronic_polarisability_Å3_per_formula_unit": 10.4, "electronic_permittivity_tensor": [[4.15, 0, 0], [0, 4.15, 0], [0, 0, 3.91]], "born_charges_e": [{"site": "Tl", "mean": 1.83, "tensor": [[1.62, 0.02, 0], [-0.02, 1.62, 0], [0, 0, 2.24]]}, {"site": "Sb", "mean": 4.59, "tensor": [[5.07, 0.05, 0], [-0.05, 5.07, 0], [0, 0, 3.62]]}, {"site": "O", "mean": -2.14, "tensor": [[-2.32, -0.18, -0.28], [-0.13, -2.14, 0.76], [-0.32, 0.68, -1.95]]}]}, "structure": {"cell": {"a": 5.322, "c": 21.064}, "sites": [["Tl", "6c", 0, 0, 0.1248], ["Sb", "6c", 0, 0, 0.3335], ["O", "18f", -0.0001, 0.381, 0.0526]], "relaxed_in": "r²SCAN+rVV10", "starting_structure": "a calculated one from the Materials Project"}, "ground_state": {"method": "r²SCAN+rVV10", "program": "dft", "energy_above_hull_meV_per_atom": 0, "magnetic_order": "none"}, "run_times": {"this_property": ["HSE06 single point (10 atoms, 32 k-points): 9 s on 16 vCPUs (Intel Xeon).", "HSE06 DFPT permittivity and Born charges with their ground state (10 atoms, 32 k-points, further k-points of its own for the field's response): 37 s on 16 vCPUs (Intel Xeon).", "Together these used 12 vCPU-minutes."]}}